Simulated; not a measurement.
{"material": "amorphous Si₃N₄", "defect": "Eu in place of Si", "method": "These results are calculated by density functional theory, in the hybrid HSE06 unless a key names another functional. The film is modelled by 6 periodic cells, with no surface, which were chosen from 32 for a low energy, a wide gap and few dangling bonds. First learned NEP potentials quenched them from the melt at about 20 K/ps and a chosen density, with springs against gas molecules, and the learned PET-MAD-S 1.6 annealed those. r²SCAN then aged each by keeping whichever of over 100 local disturbances lowered it, and r²SCAN+rVV10 relaxed it to zero stress. Plain r²SCAN then relaxed its atoms once more. Each site is a random Si atom of a cell. The film only relaxes about the defect, and isn't melted or annealed with it, so an impurity that was there during growth may be bonded otherwise. Our plane-wave PAW DFT code relaxed each charge at fixed volume and spin, first in r²SCAN (500 eV) from distorted starts and from the neighbouring charges' structures, and then in HSE06 (450 eV) from the best of those, at Γ. Spin–orbit coupling and zero-point motion are left out. Charged cells have Kumagai and Oba's correction, and vertical levels that of Gake et al., both in our own code, with the film's dielectric constants from perturbation theory in r²SCAN, at Γ in one to three of its cells.", "known_error": "In our tests, mostly on vacancies, H and main-group guests in oxides and nitrides, a site's thermodynamic level in HSE06 moved by 0.05 eV in VASP at the same structures (root mean square), by 0.2 in a cell four times as large, and by 0.2 with 60% more starts, which moved a mean of six sites by 0.1. Most hardly moved, and a few by 1 eV or more. Those starts moved HSE06's vertical levels by 0.4 eV, and formation energies in both HSE06 and r²SCAN by 0.2, apart from two sites in Si₃N₄. Where we compared them, HSE06's gaps of such cells lay from about 1.5 eV under measured ones (SiO₂ and AlN) to about 1 over (Nb₂O₅), so whether a level near an edge is in a real film's gap isn't settled.", "check_against_measurements": "We found no measured level of an identified defect in an amorphous nitride. In HSE06, eleven vertical levels in amorphous oxides were 0.9 eV from measured absorption, photoemission and detrapping energies (root mean square), which misses our bar of 0.6, though an absorption also has the attraction that these leave out. The error in a change was 1.2 eV, against 2.1 for predicting none. HSE06's thermodynamic levels in two silicate glasses failed against redox potentials in melts: under 80% of pairs were in order, and changes were worse than predicting none. A melt compensates each charge and these cells don't, and the errors follow the defect's charge, by about 1 eV for each unit.", "warnings": ["Where a relaxed state has an unpaired hole on the film's anions, its spin was only tried parallel to the 4f shell's."], "definitions": "A level is the Fermi level at which two relaxed charges are equal in energy, whatever barrier lies between them. A vertical level keeps the atoms of its first charge, and has no attraction between electron and hole. Each method's edges are its own highest filled and lowest empty levels of the same cell with nothing added. They can be tail states, and they and the film's own traps can lie on the miscoordinated atoms that a fast quench leaves. U is the level at which a charge gains an electron less that at which it loses one. It is given only at sites where every carrier is on or beside the defect, and the spin on the Eu changes in both steps with no bond between anions made or broken, so its mean needn't be the difference of the mean levels. A carrier counts as spread if under about half of it lies in a sphere of 15 atoms' volume. So small a cell can't hold a shallow, hydrogen-like state. A state with no unpaired electron is spin-restricted. Each method has its own state of each charge, which is the lowest that it found, except that one with a spread carrier has to be 0.7 eV lower to count, and one with a carrier trapped elsewhere 0.5 eV. Charges that weren't tried can be lower, as the film itself can trap further carriers. A bond is any contact within 0.45 Å of the covalent radii's sum that no third atom bridges at over 80°. Formation energies have the Fermi level at the method's own valence edge, and exchange atoms with distorted bcc Eu and Si. They leave out what the glass itself gained, where undoing the defect shows a gain. If the Eu held all the change, its formal valence would be the charge plus 4. An atom's spin or share is that in its Voronoi cell.", "charges_tried": ["0", "−1", "−2"], "site": "3 of 6", "place_angstrom": [8.75, 5.05, 1.27], "bonds_of_the_Si_that_was_there_in_r2scan": "N at 1.70, N at 1.73, N at 1.79, N at 1.79 Å", "the_host_cells_atoms_by_number_of_bonds_in_r2scan": {"N": {"2": 2, "3": 58, "4": 4}, "Si": {"4": 46, "5": 2}}, "structure_before_relaxing_made_from_the_r2scan_host": {"lattice_angstrom": [[10.363, -0.041, -0.136], [-0.044, 10.863, -0.003], [-0.137, -0.004, 10.615]], "positions_angstrom": {"N1": [3.04, 2.51, 8.43], "N2": [-0.09, 9.05, 1.24], "N3": [1.96, 9.87, 6.26], "N4": [-0.07, 11.38, 4.75], "N5": [0.28, 3.41, 8.57], "N6": [6.81, 1.57, 6.49], "N7": [0.49, 6.35, 8.91], "N8": [5.92, 7.85, 3.99], "N9": [4.31, 0.57, 6.84], "N10": [3.05, 3.86, 4.14], "N11": [4.93, 1.54, 4.39], "N12": [10.06, 4.34, 0.41], "N13": [9.51, 6.53, 1.94], "N14": [2.11, 1.58, 4.83], "N15": [7.26, 5.48, 0.38], "N16": [8.99, 7.84, 4.51], "N17": [4.69, 0.67, 9.92], "N18": [4.78, 9.0, 10.05], "N19": [0.64, 0.8, 7.42], "N20": [9.69, 5.72, 6.24], "N21": [2.15, 7.24, 5.91], "N22": [6.83, 2.34, 9.8], "N23": [4.6, 6.34, 0.4], "N24": [0.63, 3.12, 2.92], "N25": [9.13, 1.8, 0.97], "N26": [2.05, 4.66, 6.71], "N27": [8.69, 7.51, 9.84], "N28": [7.23, 5.23, 6.66], "N29": [8.1, 3.93, 2.38], "N30": [4.66, 8.51, 6.81], "N31": [4.69, 3.41, 6.43], "N32": [3.4, 6.92, 8.5], "N33": [0.88, 5.75, 4.14], "N34": [4.54, 5.79, 5.53], "N35": [4.69, 3.61, 0.44], "N36": [1.81, 2.39, 0.62], "N37": [10.05, 8.76, 7.19], "N38": [7.55, 8.2, 1.79], "N39": [2.55, 10.18, 0.77], "N40": [6.65, 3.65, 4.76], "N41": [8.69, -0.62, 2.88], "N42": [6.31, 1.79, 1.8], "N43": [3.6, 1.41, 2.37], "N44": [8.1, 1.71, 3.92], "N45": [7.56, 7.81, 6.54], "N46": [8.73, 0.95, 8.56], "N47": [0.87, 8.62, 3.64], "N48": [9.04, 2.95, 6.47], "N49": [3.75, 7.38, 2.89], "N50": [0.96, 0.48, 2.42], "N51": [7.62, 5.99, 4.08], "N52": [3.59, 9.48, 4.52], "N53": [2.67, 10.45, 8.66], "N54": [5.63, 10.14, 2.57], "N55": [8.56, 5.0, 8.76], "N56": [6.17, 7.05, 8.76], "N57": [2.23, 7.42, 0.35], "N58": [7.39, 10.55, 0.2], "N59": [5.56, 5.2, 2.7], "N60": [2.22, 4.71, 9.71], "N61": [8.18, 10.38, 5.86], "N62": [0.71, 9.08, 9.41], "N63": [2.53, 4.99, 1.76], "N64": [6.62, 9.94, 8.14], "Si65": [9.86, 1.98, 7.73], "Si66": [3.51, 10.14, 10.1], "Si67": [7.54, 6.21, 9.46], "Si68": [3.42, 2.16, 3.93], "Si69": [7.61, 0.29, 7.33], "Si70": [-0.07, 7.1, 3.56], "Si71": [3.61, 1.02, 8.36], "Si72": [1.25, 0.56, 5.87], "Si73": [4.93, 6.43, 3.76], "Si74": [6.28, 8.32, 7.52], "Si75": [5.98, 10.22, 9.72], "Si76": [1.0, 5.84, 5.91], "Si77": [5.22, 0.94, 2.8], "Si78": [3.81, 9.92, 6.21], "Si79": [7.52, 7.58, 3.44], "Si80": [2.05, 8.69, 4.9], "Si81": [8.7, 0.21, 4.36], "Si82": [7.75, 2.52, 5.39], "Si83": [1.98, 3.71, 8.28], "Si84": [2.07, 6.41, 9.5], "Si85": [8.74, 4.54, 7.14], "Si86": [10.15, 4.77, 9.37], "Si87": [2.92, 3.82, 0.46], "Si88": [9.01, 7.86, 0.9], "Si89": [2.27, 0.89, 1.43], "Si90": [0.0, 9.91, 2.71], "Si91": [6.99, 4.6, 3.44], "Si92": [5.61, 5.08, 0.93], "Si93": [0.8, 1.6, 3.7], "Si94": [5.21, 1.77, 6.05], "Si95": [1.71, 4.5, 3.22], "Si96": [7.26, 9.9, 1.81], "Si97": [1.07, 9.98, 7.97], "Si98": [3.63, 7.11, 6.8], "Si99": [0.2, 2.86, 1.2], "Si100": [5.88, 4.57, 6.0], "Si101": [3.42, 4.32, 5.73], "Si102": [7.94, 2.22, 2.23], "Si103": [5.66, 2.2, 0.15], "Si104": [3.22, 6.58, 1.46], "Si105": [8.83, 8.81, 6.04], "Si106": [4.71, 7.31, 9.63], "Si107": [1.38, 8.93, 0.37], "Si108": [10.0, 7.84, 8.69], "Si109": [8.15, 6.4, 5.68], "Si110": [8.03, 1.26, 10.16], "Si111": [4.7, 8.87, 3.36], "Eu112": [8.75, 5.05, 1.27]}}, "gap_in_hse06_ev": 4.19, "gap_in_r2scan_ev": 3.3, "levels": [{"charges": "0/−1", "above_valence_edge_in_hse06_ev": 0.88, "below_conduction_edge_in_hse06_ev": 3.31, "above_valence_edge_in_r2scan_ev": 0.33, "notes_on_hse06": ["Here a carrier lies mainly on the film's atoms beyond the defect's first neighbours at charge 0, in a trap that the film has anyway or that the defect made."]}, {"charges": "−1/−2", "above_valence_edge_in_hse06_ev": 3.45, "below_conduction_edge_in_hse06_ev": 0.74, "above_valence_edge_in_r2scan_ev": 2.39}], "vertical_levels": [{"from_charge": "−1", "to_charge": "−2", "above_valence_edge_in_hse06_ev": 4.18, "below_conduction_edge_in_hse06_ev": 0.01}, {"from_charge": "−2", "to_charge": "−1", "above_valence_edge_in_hse06_ev": 2.64, "below_conduction_edge_in_hse06_ev": 1.55}], "states_in_hse06": [{"charge": "0", "unpaired_electrons": 7, "carriers": "some trapped elsewhere in the film", "lowest_of_the_charges_tried_at_fermi_levels": "below 0.88 eV", "formation_energy_in_r2scan_ev": 4.18, "bonds_of_the_added_Eu": "N at 2.09, N at 2.14, N at 2.19, N at 2.23, N at 3.02, N at 3.08, N at 3.10 Å", "atoms_with_most_spin": [{"atom": "Eu112", "spin": 6.02}, {"atom": "N22", "spin": 0.8, "from_the_added_atom_angstrom": 3.8, "bonds": "Si at 1.71, Si at 1.73 Å"}], "other_minima": [{"uncorrected_energy_over_this_in_hse06_ev": 0.55, "unpaired_electrons": 7, "carriers": "on or beside the defect"}], "unpaired_electrons_tried_in_either_method": [7], "starts": {"HSE06": 3, "r²SCAN": 9}, "largest_force_ev_per_angstrom": 0.02, "relaxed_positions_of_atoms_that_moved_over_0.15_angstrom": {"N2": [-0.09, 9.31, 1.14], "N5": [0.31, 3.44, 8.41], "N12": [10.43, 4.19, 0.24], "N13": [9.83, 6.91, 1.98], "N15": [6.91, 5.42, 0.12], "N22": [6.89, 2.37, 9.97], "N29": [7.77, 3.7, 2.4], "N42": [6.28, 1.58, 1.75], "N44": [7.97, 1.63, 3.97], "N47": [0.89, 8.78, 3.71], "N51": [7.71, 5.92, 3.97], "Si70": [0.03, 7.25, 3.62], "Si88": [9.11, 8.0, 0.9], "Si102": [7.86, 2.09, 2.28]}}, {"charge": "−1", "unpaired_electrons": 6, "carriers": "on or beside the defect", "lowest_of_the_charges_tried_at_fermi_levels": "above 0.88 eV and below 3.45 eV", "formation_energy_in_r2scan_ev": 4.51, "correction_included_in_hse06_ev": -0.03, "bonds_of_the_added_Eu": "N at 2.08, N at 2.14, N at 2.21, N at 2.22, N at 3.00, N at 3.06 Å", "atoms_with_most_spin": [{"atom": "Eu112", "spin": 6.02}], "unpaired_electrons_tried_in_either_method": [6], "starts": {"HSE06": 2, "r²SCAN": 11}, "largest_force_ev_per_angstrom": 0.023, "relaxed_positions_of_atoms_that_moved_over_0.15_angstrom": {"N2": [-0.1, 9.28, 1.16], "N5": [0.32, 3.44, 8.39], "N12": [10.47, 4.18, 0.23], "N13": [9.78, 6.87, 1.99], "N15": [6.89, 5.44, 0.09], "N29": [7.83, 3.72, 2.44], "N42": [6.27, 1.63, 1.76], "Si70": [0.02, 7.23, 3.61], "Si88": [9.09, 7.99, 0.91], "Si92": [5.47, 5.06, 0.87]}}, {"charge": "−2", "unpaired_electrons": 7, "carriers": "on or beside the defect", "lowest_of_the_charges_tried_at_fermi_levels": "above 3.45 eV", "formation_energy_in_r2scan_ev": 6.9, "correction_included_in_hse06_ev": 0.35, "bonds_of_the_added_Eu": "N at 2.16, N at 2.21, N at 2.29, N at 2.31, N at 2.94, N at 2.96 Å", "atoms_with_most_spin": [{"atom": "Eu112", "spin": 6.83}], "other_minima": [{"uncorrected_energy_over_this_in_hse06_ev": -0.13, "unpaired_electrons": 7, "carriers": "some trapped elsewhere in the film"}], "unpaired_electrons_tried_in_either_method": [7], "starts": {"HSE06": 2, "r²SCAN": 11}, "largest_force_ev_per_angstrom": 0.009, "relaxed_positions_of_atoms_that_moved_over_0.15_angstrom": {"N2": [-0.1, 9.2, 1.16], "N5": [0.33, 3.44, 8.37], "N8": [6.05, 7.85, 3.89], "N12": [10.58, 4.19, 0.23], "N13": [9.36, 7.07, 2.27], "N15": [6.81, 5.33, -0.03], "N16": [9.05, 7.81, 4.65], "N23": [4.45, 6.35, 0.38], "N29": [8.0, 3.73, 2.54], "N38": [7.4, 8.24, 1.63], "N44": [7.96, 1.57, 3.95], "N60": [2.36, 4.69, 9.62], "Si67": [7.44, 6.13, 9.36], "Si70": [0.0, 7.25, 3.71], "Si79": [7.74, 7.5, 3.26], "Si88": [8.97, 8.03, 0.87], "Si92": [5.46, 5.03, 0.84], "Eu112": [8.79, 5.15, 1.11]}}]}